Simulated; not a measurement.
{"formula": "Ba2PbIrO6", "space_group": "C2/m", "property": "altermagnetism and spin splitting", "method": {"name": "r²SCAN", "program": "dft", "known_error": "Its classing of a given order agreed with a second analysis for all 137 antiferromagnets in our tests, so it is as sure as the calculated order and structure."}, "notes": ["The values leave out spin–orbit coupling.", "The remaining notes are on the crystal's structure and ground state.", "The ground state's two gaps alone don't show whether spin–orbit coupling has inverted the bands.", "With spin–orbit coupling a gap in r²SCAN is usually too narrow, unless the bands are inverted, so it needn't be nearer the real one than the gap without.", "The magnetic orders were compared without spin–orbit coupling, which is strong on Ir, and can change which is lowest.", "r²SCAN can choose the wrong magnetic order, or give one to a crystal that really has none."], "caution": "The crystal's structure or ground state is in some doubt; see the notes after the results.", "values": {"is_altermagnet": false, "largest_spin_moment_within_a_sphere_μB": 1.16}, "structure": {"cell": {"a": 10.423, "b": 6.004, "c": 6.185, "beta": 124.68}, "sites": [["Ba", "4i", 0.2459, 0, 0.7393], ["Pb", "2a", 0, 0, 0], ["Ir", "2d", 0, 0.5, 0.5], ["O", "4i", 0.2816, 0, 0.2068], ["O", "8j", 0.0432, 0.2726, 0.327]], "relaxed_in": "r²SCAN", "starting_structure": "a calculated one, made by putting other elements into a structure from the Materials Project or the Crystallography Open Database and relaxing it with the learned potential PET-OMat"}, "ground_state": {"method": "r²SCAN", "program": "dft", "energy_above_hull_meV_per_atom": 32, "magnetic_order": "antiferromagnetic"}, "notes_on_the_results": {"notes": ["In the calculated order, spins are opposed in 2/3 of the Ir–Ir pairs at 6.01 Å and in all at 6.14 Å. The real crystal's pattern can be another.", "It isn't an altermagnet, since a translation takes one spin's atoms to the other's, which makes the two spins' bands the same at every k-point. None of the orders that were searched is one.", "The remaining notes are on the crystal's structure and ground state.", "Without a U, the gap in r²SCAN of a compound with moments on an open d shell can be several times too narrow."]}}